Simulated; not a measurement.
{"formula": "Cs2ThI4Br2", "space_group": "C2/m", "property": "orbital make-up of the electronic states", "method": {"name": "r²SCAN+rVV10, with Löwdin's projections of the states", "program": "our DFT code", "known_error": "In our tests on 61 crystals, our DFT code and VASP agreed within 0.05 eV on a centre and 1 point on a share nine times in ten, but another choice of orbitals often changes a share by 10 to 60% of itself, and typically moves a centre by 0.1 eV, or by 0.3 for an early metal's d and 0.7 for a metal's p."}, "notes": ["Our DFT code projects the states on free atoms' orbitals, made orthogonal by Löwdin's method, and our own script averages over energy, so counts and shares are approximate.", "A shell's centre is the mean energy of the middle 80% of its filled states, over all its element's atoms, and its marks are the means around their 10% and 90% points. Its count includes its share of the bonds, so a formally empty shell has one too.", "Energies are from the valence-band top, and states are counted down to −12 eV, or −17 for Cs 5p, Th 6d, I 5p and Br 4p. A shell may have gaps between its marks, so its centre is a mean and needn't be a level. Weight in a distant band can pull a mark far out, and the centre too.", "The shares of the highest filled and the lowest empty state are means over any states that are degenerate with them. Those within 0.3 eV can differ, since a flatter band nearby can outweigh that state.", "In reality the 5f states of Th are much changed by spin–orbit coupling and by correlation, which are left out, so their figures are only a rough guide.", "The rest of the states lies in shells that aren't named, such as most elements' outer s, or in no orbital, as between the atoms. Most metals' empty p shells aren't projected on, so their neighbours' counts and shares take in part of that weight.", "The empty d shell of Cs isn't projected on, so the other atoms' shares take in part of that weight.", "The d shell of Th is wide enough to take in part of the neighbours' states, so its weight in the filled states can be too high.", "The f shell of Th is empty in the free atom, so its count is mixed in from other states, and its weight in the filled states depends much on the projection.", "r²SCAN puts the empty f levels of Th too low, so their share of the lowest empty states can be too high.", "These states are calculated without spin–orbit coupling, which would split Br 4p, Cs 5p, I 5p, Th 5f and Th 6d.", "The remaining notes are on the crystal's structure and ground state.", "The gap of a halide in r²SCAN+rVV10 is typically 25 to 35% too narrow, by our tests.", "With spin–orbit coupling a gap in r²SCAN+rVV10 is usually too narrow, so it needn't be nearer the real one than the gap without."], "values": {"filled_shells": {"Cs 5p": {"electrons_per_atom": 6.0, "centre_eV": -7.18, "lower_mark_eV": -7.2, "upper_mark_eV": -7.1}, "Th 6d": {"electrons_per_atom": 2.3, "centre_eV": null, "lower_mark_eV": null, "upper_mark_eV": -1.0}, "Th 5f": {"electrons_per_atom": 0.6, "centre_eV": -0.88, "lower_mark_eV": -2.0, "upper_mark_eV": -0.3}, "I 5p": {"electrons_per_atom": 5.4, "centre_eV": -1.0, "lower_mark_eV": -2.1, "upper_mark_eV": -0.3}, "Br 4p": {"electrons_per_atom": 5.4, "centre_eV": -1.65, "lower_mark_eV": -2.7, "upper_mark_eV": -0.5}}, "shares_within_0.3_eV_of_the_valence_band_top_percent": {"I 5p": 85, "Br 4p": 11, "Th 5f": 2, "Th 6d": 1, "the rest": 1}, "shares_within_0.3_eV_of_the_conduction_band_bottom_percent": {"Th 5f": 85, "Th 6d": 8, "I 5p": 3, "the rest": 4}, "shares_of_the_highest_filled_state_percent": {"I 5p": 92, "Br 4p": 7, "Th 6d": 1, "the rest": 1}, "shares_of_the_lowest_empty_state_percent": {"Th 6d": 72, "I 5p": 13, "the rest": 15}}, "structure": {"cell": {"a": 13.854, "b": 8.465, "c": 6.773, "beta": 95.39}, "sites": [["Cs", "4i", 0.3404, 0, 0.7243], ["Th", "2a", 0, 0, 0], ["I", "8j", 0.1001, 0.2592, 0.774], ["Br", "4i", 0.1584, 0, 0.2887]], "relaxed_in": "r²SCAN+rVV10", "starting_structure": "a calculated one from the Alexandria database"}, "ground_state": {"method": "r²SCAN+rVV10", "program": "our DFT code", "energy_above_hull_meV_per_atom": 5, "magnetic_order": "none"}, "notes_on_the_results": {"notes": ["Part of Th 6d lies far down, among the s bands, which pull its lower mark down to −11.7 eV, and can pull its centre too, which comes out at −2.84 eV, so neither is given as a value.", "The highest energy at which Cs 5p holds most of the states is −7.11 eV, and the next band begins 4.15 eV above that."]}, "run_times": {"this_property": ["Our DFT code, r²SCAN+rVV10 single point with density of states (9 atoms, 4×4×4 k-mesh, 576-point k-mesh for the density of states): 26 s on 16 vCPUs (AMD EPYC)."]}}